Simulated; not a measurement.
{"formula": "Sr3In2P4", "space_group": "Pnnm", "property": "point defect", "of": {"defect": "P on In's site"}, "method": {"name": "r²SCAN+rVV10 supercell at one k-point, searched from several starting structures in PBEsol, corrected for its size, and set against HSE06's band edges", "program": "VASP 6.6.1, with our DFT code for the band edges and the permittivity, and pydefect 0.10.1 for the correction"}, "notes": ["Charges from +2 to −2 were calculated, in a supercell of 72 atoms whose images lie 11.0 Å apart. There, at one mean-value k-point, away from Γ, VASP relaxed 19 defect structures with PBEsol, and then, with r²SCAN+rVV10, the best at each charge that the defect held. A relaxation stops, often at its first step in the second functional, once it is predicted to gain under 4 meV more in the first or 8 meV in the second, and that gain is counted. One that runs out of steps may have up to 50 meV left. The size correction (after Kumagai and Oba) uses a static permittivity of 14.8 to 17.5 by axis.", "Only the nearest neighbours are listed, so longer bonds may be left out."], "caution": "Some of these results are doubtful; see the notes after them.", "values": {"host_band_gap_eV": 1.33, "stable_charges": [2, 0, -2], "further_charges_may_be_stable": true, "transition_levels": [{"charges": "+2/0", "above_valence_band_eV": 0.64, "below_conduction_band_eV": 0.69}, {"charges": "0/-2", "above_valence_band_eV": 1.15, "below_conduction_band_eV": 0.18}], "formation_energy_with_fermi_level_at_valence_band_top_eV": {"+2": 0.54, "0": 1.81, "-1": 3.03, "-2": 4.1}, "formation_energy_with_fermi_level_in_mid_gap_eV": 1.81, "growth_for_these_energies": {"favours_the_defect": "most", "chemical_potentials_from_elements_at_0_K_eV": {"P": -0.29, "In": -0.56}, "in_equilibrium_with": ["solid Sr₃P₄ from the Materials Project", "solid SrP₃ from the Materials Project"]}, "opposite_growth": {"chemical_potentials_from_elements_at_0_K_eV": {"P": -0.87, "In": -0.18}, "in_equilibrium_with": ["solid SrIn₂P₂ from the Materials Project", "solid Sr₃InP₃ from the Materials Project"], "adds_to_formation_energy_eV": 0.96}, "capture_of_a_carrier": {"charge_before": -2, "captures": "hole", "zero_phonon_line_eV": 1.07, "relaxation_energy_eV": 0.39, "mean_phonon_energy_meV": 22, "huang_rhys_factor": null, "classical_barrier_to_nonradiative_capture_eV": 0.3, "emission_peak_if_radiative_eV": 0.68, "emission_width_at_300_K_eV": 0.34}}, "structure": {"cell": {"a": 6.849, "b": 16.289, "c": 4.297}, "sites": [["Sr", "2a", 0, 0, 0], ["Sr", "4g", 0.2883, 0.1985, 0], ["In", "4g", 0.1341, 0.4146, 0], ["P", "4g", 0.2388, 0.5676, 0], ["P", "4g", 0.2453, 0.8339, 0]], "relaxed_in": "r²SCAN+rVV10", "starting_structure": "a calculated one from the Materials Project"}, "ground_state": {"method": "r²SCAN+rVV10", "program": "our DFT code", "energy_above_hull_meV_per_atom": 0, "magnetic_order": "none"}, "notes_on_the_results": {"notes": ["Aligned by the mean electrostatic potential, HSE06's valence-band top lies 0.27 eV below r²SCAN+rVV10's, and its conduction-band bottom 0.09 eV above r²SCAN+rVV10's, whose gap is 0.97 eV with the supercell's settings. Unless it is said below, a deep level stays put while those edges move, so its depth changes by that edge's shift.", "The level (+2/0) is where those two charges cross, but the charge +1 may be stable between them, since the search for a trapped electron found only one that has at most a quarter of its orbital on any one atom, and whose depth this method can't give. Such a carrier can still be a small polaron that one atom shares with its neighbours. By r²SCAN or r²SCAN+rVV10, with the self-interaction taken out, most that we examined had over two thirds of their orbital on seven atoms. The charge of 0 may not be stable at all, since the state at a charge of +1 may lie lower. The level (0/−2) takes more than one electron at once, but there the charge −1 lies 0.08 eV higher, so near that a negative U isn't shown.", "At a charge of +2, it has 4 P at 2.19 to 2.27 Å, where In had 4 P at 2.57 to 2.65 Å. At a charge of 0, it has 3 P at 2.25 to 2.31 Å, where In had 4 P at 2.57 to 2.65 Å (of which 1 P is now 3.37 Å away), and lies 0.4 Å off the site. At a charge of −2, it has 2 P at 2.22 to 2.25 Å, where In had 4 P at 2.57 to 2.65 Å (of which 2 P are now 3.31 to 3.72 Å away), and lies 0.7 Å off the site.", "At a charge of −2 the defect can capture a hole from the valence-band top, which frees 1.07 eV. The atoms then move, by 10.9 amu^½ Å in mass-weighted distance, and give 0.39 eV to phonons, so the emission peaks at 0.68 eV. Of that relaxation, 0.08 eV is the correction for the cell's size, mostly for the ions' polarisation beyond it. The motion and its forces are only those within the cell. By the forces that set off that motion, the phonons' mean energy is 22 meV, and so the Huang–Rhys factor is 17. That makes the band 0.22 eV wide at half its height in the cold, and 0.34 eV at 300 K. The two states' parabolas cross 0.30 eV up, which is the classical barrier to capture without light. Any error in HSE06's gap passes into these energies. This capture is at the level (−1/−2), 1.07 eV above the valence-band top and 0.26 eV below the conduction-band bottom. That isn't among the levels above, since the state at a charge of −1 misses being stable by 0.08 eV where it comes nearest. In that state, with one unpaired electron and 56% of the atoms' spin on two P, it has 2 P at 2.23 Å, where In had 4 P at 2.57 to 2.65 Å (of which 2 P are now 3.16 to 3.39 Å away), and lies 0.5 Å off the site. Stiff modes rule the phonons' mean energy, and far softer ones the atoms' motion, so that Huang–Rhys factor can't be trusted. In our tests in GaN, this method's emission peaks were 0.15 to 0.9 eV too low.", "That near the conduction-band bottom, and at so high a charge, (0/−2) may not lie in the gap at all, given the error of the correction for the cell's size.", "These further numbers aren't settled. A state at a charge of +1 isn't counted, since a carrier might trap itself more deeply. If it is counted, then by r²SCAN+rVV10's own states, at +2, +1, 0, −1 and −2, the metastable (+2/+1) lies 0.60 eV below the conduction-band bottom. At a charge of +1 the search for a trapped electron found one that is bound by 0.72 eV, but only 22% of it lies on its leading atom. The distortion that traps the electron costs 0.39 eV, so that its light would peak at 0.22 eV.", "The remaining notes are on the crystal's structure and ground state.", "Learned potentials relaxed some other structures of this formula and put them higher, and DFT didn't calculate them, so one may still be lower.", "At its size, the gap in r²SCAN+rVV10 is typically 20 to 40% too narrow, by our tests, and can be under half the real one."], "on_the_method": {"known_error": "This sort of defect wasn't checked systematically, but donors' levels deeper than 0.1 eV were 0.4 eV from measured ones on average, and anion vacancies' 0.6 eV; formation energies were 0.5 eV off for Schottky and Frenkel pairs, nearly all in halides, and a like calculation of neutral oxygen vacancies was 0.8 eV off."}}, "run_times": {"this_property": ["Our DFT code, r²SCAN single point, 2 runs (18 atoms): 14 s (24 k-points) and 25 s (84 k-points) on 4 vCPUs (AMD EPYC).", "Our DFT code, r²SCAN single point with band energies (18 atoms, 24 k-points, bands at 44 k-points): 10 s on 16 vCPUs (AMD EPYC).", "Our DFT code, r²SCAN single point with band energies (18 atoms, 24 k-points, bands at 4 k-points): 10 s on 4 vCPUs (AMD EPYC).", "Our DFT code, HSE06 single point (18 atoms, 30 k-points): 86 s on 32 vCPUs (AMD EPYC).", "Our DFT code, r²SCAN single point with band energies (18 atoms, 64 k-points, bands at 4 k-points): 21 s on 4 vCPUs (AMD EPYC).", "Our DFT code, r²SCAN DFPT Γ-point phonons, permittivity and Born charges with their ground state (18 atoms, 48 k-points, 234-point k-mesh for the density and further k-points of its own for the field's response): 3.0 min on 16 vCPUs (AMD EPYC).", "pydefect, finite-size charge corrections, 25 runs: 2 to 4 s each on 4 vCPUs (AMD EPYC), summing to 58 s.", "Its runs, timed or not, include those on the perfect crystal, and any on an element, but not those behind its hull of competing phases."]}}